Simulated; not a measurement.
{"formula": "BiMg2O2(PO4)", "space_group": "Pnma", "property": "large polarons", "method": {"name": "r²SCAN, by Fröhlich's model and Feynman's solution of it, from the band masses, the Born charges and the vibrations at Γ", "program": "dft", "known_error": "In our tests on six simple semiconductors and halides, the electrons' coupling lay within 20% of the value that follows from measurements in five (listed by Devreese, arXiv:cond-mat/0004497) and was half of it in CuCl (whose measured phonon we took from memory), and holes, edges of d or f bands and compounds of Pb, Bi or Po weren't tested."}, "notes": ["Spin–orbit coupling is left out. Where an edge is made of the levels of Bi, other than s levels, it can change that carrier's mass severalfold, and the other values change with the mass.", "Masses are in electron masses, at the polar phonons' energy from each band edge, and α is the Fröhlich coupling. The model leaves out short-range forces, which can trap a carrier whatever its α.", "Here k is in the reciprocal vectors of the cell that is given.", "The remaining notes are on the crystal's structure and ground state.", "With spin–orbit coupling a gap in r²SCAN is usually too narrow, so it needn't be nearer the real one than the gap without."], "caution": "The crystal's structure or ground state is in some doubt; see the notes after the results.", "values": {"electron_frohlich_coupling": 4.13, "electron_polaron_binding_meV": 233, "electron_polaron_mass_m_e": null, "hole_frohlich_coupling": null, "hole_polaron_binding_meV": null, "hole_polaron_mass_m_e": null, "mean_longitudinal_polar_phonon_meV": 53}, "structure": {"cell": {"a": 11.901, "b": 5.286, "c": 7.808}, "sites": [["Bi", "4c", 0.0971, 0.25, 0.0088], ["Mg", "4c", 0.4011, 0.25, 0.1906], ["Mg", "4c", 0.4058, 0.25, 0.7984], ["P", "4c", 0.1983, 0.25, 0.4823], ["O", "4c", 0.2551, 0.25, 0.3068], ["O", "4c", 0.284, 0.25, 0.6274], ["O", "8d", 0.0045, 0.5019, 0.8281], ["O", "8d", 0.1245, 0.0077, 0.4946]], "relaxed_in": "r²SCAN", "starting_structure": "a calculated one from the Materials Project"}, "ground_state": {"method": "r²SCAN", "program": "dft", "energy_above_hull_meV_per_atom": 0, "magnetic_order": "none"}, "notes_on_the_results": {"notes": ["ε∞ is 3.31 and ε₀ is 11.5, and 1/ε∞ − 1/ε₀, as a mean over directions, is 0.212. The longitudinal polar modes that screen most lie between 13 and 138 meV. One mean stands for them only roughly.", "Electrons, at a point near k = (0, 0, 0.47): the conductivity mass is 0.96, and α uses ⟨√m⟩² = 1.3, over 2 bands. Summed over the polar modes, α is 4.13, and with a mean phonon of 53 meV the length √(ħ/2mω) is 7.4 Å. The polaron is bound by 233 meV, and its mass is 6.9. With the band's anisotropy, the coupling is taken to add to the polaron's mass as α = 6.06 would in a round band. The bands' mixing, which is left out, would make the polaron heavier. By direction and band, the masses run from about 0.45 to 13 or more, so one mass stands for them only roughly. The polaron's mass counts as no value, since at so strong a coupling it rises steeply with any error in α, and the carrier may trap itself.", "Holes, at a point near k = (0, 0.13, 0.5): the conductivity mass is 3.7, and α uses ⟨√m⟩² = 5.9, over 2 bands. Summed over the polar modes, α is 8.67, and with a mean phonon of 53 meV the length √(ħ/2mω) is 3.5 Å. The polaron is bound by 581 meV, and its mass is 1400. With the band's anisotropy, the coupling is taken to add to the polaron's mass as α = 12.86 would in a round band. The bands' mixing, which is left out, would make the polaron heavier. By direction and band, the masses run from about 1.1 to 33 or more, so one mass stands for them only roughly. The polaron's binding and mass are unsure, since so strongly coupled a carrier may well trap itself and hop, which a large polaron's model doesn't describe. None of these numbers for the holes counts as a value, since in r²SCAN another valley at a point near k = (0.28, 0, 0), or a flat stretch of the band, lies within 0.05 eV of their edge, and the model leaves that out.", "The remaining notes are on the crystal's structure and ground state.", "The ground state's band edges weren't searched for again with spin–orbit coupling, so its gap with that may be too wide.", "Without spin–orbit coupling, a wide gap in r²SCAN of an oxide of Bi is typically within about 10% of the measured edge of absorption."]}, "run_times": {"this_property": ["r²SCAN DFPT Γ-point phonons, permittivity and Born charges with their ground state (40 atoms, 24 k-points, further k-points of its own for the field's response): 3.3 min on 16 vCPUs (AMD EPYC).", "r²SCAN single point with band energies, 4 runs (40 atoms, 24 k-points): from 7 s (bands at 7 k-points) to 31 s (bands at 106 k-points) on 16 vCPUs (AMD EPYC), summing to 80 s.", "r²SCAN single point with band energies, 2 runs (40 atoms, 24 k-points, bands at 1 k-point): 24 s each on 4 vCPUs (AMD EPYC).", "Together these used 78 vCPU-minutes."]}}